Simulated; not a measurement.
{"material": "amorphous SiO₂/largely crystalline HfO₂ with an oxide layer of 50% Pb and 50% Sr", "family": "dipole layers between amorphous silica and largely crystalline hafnia", "design": {"dopant": "Sr", "codopant": "Pb", "share": 50}, "added_cations_1e14_per_cm2": {"Pb": 3.63, "Sr": 3.63}, "method": "Learned potentials made this structure. NEP89 quenched the two films, and PET-MAD relaxed them, and then, with every mass set to 25 u, melted the middle of the stack at 5000 K, held it at 3200 K for 4.5 ps, cooled it to 1400 K in 9 ps and then to 100 K, and relaxed it. r²SCAN at 500 eV (PAW, Γ point, dipole correction) then relaxed it for up to 12 steps, towards 0.12 eV/Å. Atoms tagged 0 stayed where the potentials put them, and those tagged 2 moved as one body. The undoped stacks' and crystalline oxides' values were calculated beforehand in the DFT code, with the same PAW files. A threshold shift is the vacuum step of a blank, which is the same stack with a layer of HfO₂, less this stack's.", "check_against_measurements": "This method missed its check: for six elements, differences between mean shifts were 0.32 V off, where 0.25 was allowed and predicting no change gives 0.44. That supports a large change's direction, and not its size. The other quantities are unchecked. No measured shift was compared for Pb. Measured with Sr alone, in other stacks: the most negative of five caps of unknown dose (Kirsch et al., Applied Physics Letters, 2008), whose shifts were 0.25 to 0.6 V in size (Sivasubramani et al., VLSI Symposium 2007).", "limits": "There is no silicon channel, gate metal or fixed charge, and the layer was put at the interface by hand. The potentials have no explicit long-range electrostatics. PET-MAD's energies favour large dipoles more than r²SCAN's do, so it probably exaggerates differences between layers. The slab's free faces can set its gap. The melt's height is fixed by an assumed volume for each oxide, which the added thickness mostly repeats.", "note": "This is one small glass. Its step scatters from glass to glass by 0.6 to 1.2 V, depending on the layer, so only the mean of many is a prediction. A state's shares are as the DFT code divides it among the atoms, and another division would give other shares.", "zero_of_the_shifts": "The blank only adds HfO₂ to HfO₂, which should shift nothing, yet its vacuum step lies 0.26 ± 0.05 V from that of the stack with no layer, for an unknown cause. So the zero of these shifts is unsure by about that much, and those from the blank were mostly more negative than the measured ones.", "threshold_shift_of_all_cells_V": {"mean": -1.064, "standard_error": 0.081, "cells": 126, "mean_from_the_stack_with_no_layer": -0.791}, "r2SCAN": {"vacuum_step_hafnia_less_silica_eV": -0.482, "slab_gap_eV": 3.926, "highest_filled_state_shares": {"Si": 0.0, "O": 0.95, "Hf": 0.04, "Sr": 0.0, "Pb": 0.0}, "lowest_empty_state_shares": {"Si": 0.01, "O": 0.43, "Hf": 0.05, "Sr": 0.13, "Pb": 0.38}, "threshold_shift_V": -1.045, "largest_force_left_eV_per_angstrom": 0.089, "dopants": {"Pb": {"effective_coordination_number": 3.66, "oxygen_bond_angstrom": 2.385, "share_of_its_oxygens_on_Si": 0.46, "share_of_its_oxygens_on_Hf": 0.77}, "Sr": {"effective_coordination_number": 4.64, "oxygen_bond_angstrom": 2.443, "share_of_its_oxygens_on_Si": 0.26, "share_of_its_oxygens_on_Hf": 0.79}}, "Si_O_Si_bridges": 43, "oxygens_on_one_Si": 10, "O_O_bonds": 0}, "structure_from_the_learned_potentials": {"cell_angstrom": [10.5, 10.5, 29.0], "elements": "Si O O O O O O O O O Si O Si O O Si Si Si O O O O Si O O O O O Si O O Si O O O Si Si O O O O O O O O Si O Si O O Si Si Si O Si Si Si Si O O Si O O Si O O O Si O O Si O O O Hf Hf Hf O O Hf Hf O O O O Hf O O O Hf O O Hf O O O Hf O O Hf Hf Hf O Hf O O O O Hf O Hf O O O Hf Hf O O O O Hf O Hf O Hf O O O O Hf O O O O O O O Hf O O O O Hf Hf O Sr Pb Sr Sr O Sr O Pb Pb O O Pb O O O", "tags": "1011111110001011000010010010010011111100010010001011111110001100110001112112111111112222111212121212212112212222211121222121221212221121112112221111111111111111", "positions_angstrom": [[6.575, 4.652, 11.417], [1.604, 3.578, 8.451], [8.909, 1.645, 9.546], [1.419, 1.459, 9.994], [7.784, 5.812, 11.531], [8.077, 9.694, 9.694], [7.011, 0.93, 11.289], [5.28, 5.204, 10.613], [5.55, 9.282, 10.235], [5.848, 6.997, 8.814], [1.526, 3.075, 6.918], [8.261, 9.441, 5.187], [8.114, 2.093, 10.902], [1.726, 1.472, 6.853], [10.466, 5.657, 10.727], [1.369, 6.52, 10.592], [8.939, 3.014, 5.833], [4.393, 4.19, 6.86], [9.164, 0.213, 7.31], [5.529, 4.785, 5.802], [2.276, 1.24, 12.443], [5.599, 0.946, 6.016], [9.341, 0.075, 5.692], [1.528, 7.407, 11.95], [7.541, 5.536, 7.371], [2.897, 3.779, 6.255], [0.72, 2.865, 14.034], [0.413, 10.182, 5.431], [8.28, 0.438, 8.631], [1.467, 3.518, 11.437], [4.138, 5.215, 8.093], [7.196, 8.347, 5.819], [3.007, 3.66, 13.73], [9.439, 7.798, 11.708], [2.462, 9.745, 10.273], [0.295, 8.399, 12.382], [2.104, 8.77, 9.002], [4.057, 7.709, 17.754], [1.435, 9.415, 7.671], [3.192, 10.084, 5.782], [8.231, 4.339, 5.13], [6.28, 4.503, 12.993], [5.116, 2.912, 7.556], [6.744, 0.899, 8.345], [8.581, 6.84, 9.351], [7.1, 5.345, 5.812], [7.702, 2.66, 6.857], [7.386, 6.855, 8.315], [3.5, 7.948, 8.819], [7.171, 6.848, 5.132], [1.963, 2.987, 9.944], [3.978, 4.881, 9.69], [1.664, 0.352, 11.162], [7.189, 3.415, 10.602], [4.972, 8.594, 8.911], [9.077, 6.516, 10.813], [6.961, 9.818, 10.931], [1.708, 10.411, 6.414], [7.702, 8.119, 7.349], [9.097, 1.572, 5.041], [3.743, 7.264, 16.165], [9.123, 2.394, 12.101], [4.488, 10.1, 8.011], [6.295, 1.896, 7.154], [1.054, 7.61, 9.426], [0.482, 9.948, 11.844], [5.653, 8.899, 5.837], [4.717, 10.113, 6.402], [10.487, 3.394, 6.344], [3.571, 3.314, 9.974], [1.903, 2.843, 12.872], [2.701, 5.7, 10.287], [4.726, 5.838, 23.958], [8.428, 4.278, 17.053], [2.364, 7.775, 19.391], [6.165, 9.341, 22.432], [0.192, 2.256, 18.285], [2.626, 8.28, 15.562], [5.963, 2.788, 16.174], [2.398, 0.682, 19.852], [4.589, 2.26, 17.594], [7.09, 9.023, 12.286], [6.363, 2.364, 20.406], [5.754, 5.647, 20.356], [2.284, 5.84, 23.907], [0.914, 2.34, 22.426], [9.977, 9.34, 23.958], [5.05, 0.591, 22.14], [9.482, 5.806, 19.286], [7.897, 2.22, 16.69], [1.069, 9.162, 20.29], [10.299, 7.59, 22.144], [2.071, 4.213, 15.602], [5.051, 7.589, 22.145], [8.704, 2.236, 18.793], [10.3, 4.091, 22.142], [8.6, 9.344, 17.014], [2.284, 2.34, 23.9], [4.951, 4.165, 18.313], [8.831, 4.088, 23.535], [6.168, 2.34, 22.437], [7.492, 0.821, 19.822], [9.977, 5.839, 23.958], [4.151, 4.46, 20.082], [6.789, 8.474, 17.605], [5.05, 4.089, 22.144], [2.326, 0.588, 21.945], [4.129, 0.254, 17.238], [0.916, 5.841, 22.432], [2.284, 9.344, 23.905], [3.578, 4.088, 23.532], [7.535, 2.343, 23.914], [7.578, 4.085, 21.951], [1.441, 0.737, 18.124], [9.954, 5.5, 17.432], [0.645, 7.751, 15.82], [7.578, 0.595, 21.951], [0.906, 2.118, 20.259], [7.577, 7.59, 21.95], [4.725, 9.339, 23.956], [3.578, 0.588, 23.53], [6.383, 0.963, 18.111], [6.165, 5.839, 22.434], [3.237, 5.712, 16.089], [3.579, 7.588, 23.534], [7.535, 9.343, 23.905], [5.202, 7.273, 15.438], [2.328, 4.091, 21.946], [3.586, 9.444, 19.617], [8.83, 7.589, 23.534], [9.979, 2.338, 23.955], [10.299, 0.589, 22.14], [9.147, 7.307, 16.624], [2.833, 5.899, 19.859], [4.726, 2.337, 23.959], [3.642, 2.249, 19.513], [10.484, 9.575, 16.264], [5.242, 9.546, 18.382], [7.535, 5.841, 23.907], [7.816, 0.231, 15.867], [8.056, 2.591, 14.62], [2.328, 7.589, 21.95], [0.915, 9.34, 22.43], [8.831, 0.589, 23.535], [0.889, 3.99, 17.504], [6.619, 7.186, 13.495], [9.465, 0.773, 14.254], [2.148, 0.333, 15.902], [7.62, 4.291, 19.598], [6.331, 9.642, 20.161], [9.109, 8.0, 20.022], [1.12, 7.332, 17.869], [9.29, 4.1, 13.561], [5.776, 2.469, 13.96], [0.538, 5.665, 15.507], [9.922, 1.818, 16.453], [6.271, 6.265, 17.294], [3.027, 2.637, 16.385], [8.859, 10.056, 18.809], [0.118, 8.354, 13.948]]}, "structure_after_r2SCAN": {"cell_angstrom": [10.5, 10.5, 29.0], "elements": "Si O O O O O O O O O Si O Si O O Si Si Si O O O O Si O O O O O Si O O Si O O O Si Si O O O O O O O O Si O Si O O Si Si Si O Si Si Si Si O O Si O O Si O O O Si O O Si O O O Hf Hf Hf O O Hf Hf O O O O Hf O O O Hf O O Hf O O O Hf O O Hf Hf Hf O Hf O O O O Hf O Hf O O O Hf Hf O O O O Hf O Hf O Hf O O O O Hf O O O O O O O Hf O O O O Hf Hf O Sr Pb Sr Sr O Sr O Pb Pb O O Pb O O O", "tags": "1011111110001011000010010010010011111100010010001011111110001100110001112112111111112222111212121212212112212222211121222121221212221121112112221111111111111111", "positions_angstrom": [[6.579, 4.519, 11.389], [1.604, 3.578, 8.451], [8.937, 1.612, 9.539], [1.418, 1.388, 9.931], [7.809, 5.644, 11.503], [8.091, 9.659, 9.655], [7.098, 0.825, 11.338], [5.316, 5.111, 10.564], [5.565, 9.28, 10.218], [5.848, 6.997, 8.814], [1.526, 3.075, 6.918], [8.261, 9.441, 5.187], [8.156, 2.016, 10.915], [1.726, 1.472, 6.853], [10.487, 5.547, 10.633], [1.374, 6.429, 10.512], [8.939, 3.014, 5.833], [4.393, 4.19, 6.86], [9.164, 0.213, 7.31], [5.529, 4.785, 5.802], [2.194, 1.088, 12.393], [5.599, 0.946, 6.016], [9.341, 0.075, 5.692], [1.537, 7.327, 11.857], [7.541, 5.536, 7.371], [2.897, 3.779, 6.255], [0.712, 2.788, 13.983], [0.413, 10.182, 5.431], [8.28, 0.438, 8.631], [1.511, 3.424, 11.412], [4.138, 5.215, 8.093], [7.196, 8.347, 5.819], [3.073, 3.357, 13.697], [9.438, 7.646, 11.689], [2.452, 9.658, 10.242], [0.291, 8.283, 12.314], [2.108, 8.701, 8.96], [3.924, 7.256, 17.639], [1.435, 9.415, 7.671], [3.192, 10.084, 5.782], [8.231, 4.339, 5.13], [6.242, 4.356, 12.952], [5.116, 2.912, 7.556], [6.744, 0.899, 8.345], [8.567, 6.792, 9.357], [7.1, 5.345, 5.812], [7.702, 2.66, 6.857], [7.386, 6.855, 8.315], [3.519, 7.922, 8.764], [7.171, 6.848, 5.132], [1.979, 2.914, 9.915], [3.992, 4.808, 9.673], [1.604, 0.253, 11.088], [7.162, 3.273, 10.577], [4.975, 8.59, 8.903], [9.085, 6.372, 10.789], [7.002, 9.732, 10.919], [1.708, 10.411, 6.414], [7.702, 8.119, 7.349], [9.097, 1.572, 5.041], [3.6, 6.864, 16.042], [9.199, 2.35, 12.059], [4.488, 10.1, 8.011], [6.295, 1.896, 7.154], [1.08, 7.505, 9.328], [0.419, 9.821, 11.726], [5.653, 8.899, 5.837], [4.717, 10.113, 6.402], [10.487, 3.394, 6.344], [3.591, 3.231, 9.921], [1.886, 2.689, 12.828], [2.734, 5.63, 10.282], [4.562, 5.36, 23.794], [8.265, 3.868, 16.897], [2.224, 7.308, 19.276], [6.001, 8.863, 22.267], [0.021, 1.819, 18.132], [2.482, 7.884, 15.472], [5.78, 2.363, 16.026], [2.203, 0.193, 19.686], [4.412, 1.79, 17.453], [7.119, 8.869, 12.23], [6.187, 1.905, 20.234], [5.577, 5.169, 20.193], [2.12, 5.362, 23.742], [0.75, 1.862, 22.262], [9.812, 8.862, 23.793], [4.886, 0.113, 21.976], [9.311, 5.376, 19.141], [7.703, 1.802, 16.542], [0.91, 8.714, 20.127], [10.135, 7.112, 21.979], [1.929, 3.821, 15.547], [4.887, 7.111, 21.98], [8.526, 1.78, 18.618], [10.136, 3.613, 21.978], [8.418, 8.901, 16.863], [2.12, 1.862, 23.735], [4.764, 3.693, 18.16], [8.666, 3.61, 23.371], [6.003, 1.862, 22.272], [7.307, 0.361, 19.659], [9.812, 5.361, 23.793], [3.98, 3.967, 19.938], [6.623, 8.0, 17.457], [4.886, 3.61, 21.979], [2.162, 0.109, 21.78], [3.954, -0.216, 17.066], [0.751, 5.363, 22.267], [2.12, 8.865, 23.74], [3.414, 3.609, 23.368], [7.371, 1.864, 23.749], [7.414, 3.607, 21.786], [1.268, 0.314, 17.949], [9.788, 5.09, 17.29], [0.505, 7.375, 15.732], [7.414, 0.117, 21.787], [0.72, 1.652, 20.093], [7.413, 7.111, 21.786], [4.561, 8.861, 23.791], [3.414, 0.11, 23.365], [6.212, 0.509, 17.94], [6.0, 5.36, 22.269], [3.118, 5.314, 16.007], [3.415, 7.11, 23.369], [7.371, 8.865, 23.74], [5.037, 6.899, 15.292], [2.164, 3.613, 21.781], [3.42, 8.994, 19.46], [8.665, 7.111, 23.37], [9.814, 1.86, 23.791], [10.135, 0.111, 21.975], [8.99, 6.885, 16.454], [2.671, 5.414, 19.694], [4.561, 1.859, 23.794], [3.469, 1.755, 19.364], [10.313, 9.162, 16.23], [5.074, 9.082, 18.217], [7.371, 5.363, 23.742], [7.668, -0.192, 15.692], [7.891, 2.248, 14.495], [2.163, 7.111, 21.785], [0.751, 8.862, 22.266], [8.666, 0.111, 23.37], [0.718, 3.574, 17.37], [6.502, 7.02, 13.431], [9.274, 0.448, 14.14], [1.966, -0.082, 15.732], [7.465, 3.839, 19.455], [6.159, 9.179, 19.991], [8.927, 7.561, 19.875], [0.978, 6.897, 17.75], [9.135, 3.912, 13.665], [5.563, 2.28, 13.785], [0.409, 5.3, 15.402], [9.755, 1.424, 16.276], [6.034, 5.762, 17.15], [2.848, 2.196, 16.27], [8.671, 9.603, 18.654], [0.175, 8.221, 13.882]]}, "run_times": ["melt and quench of 2 cells with the learned potential PET-MAD, 64 runs (160 atoms): 3,573 to 6,079 s each on 4 vCPUs (AMD EPYC, Intel Xeon).", "r²SCAN relaxation, 128 runs (160 atoms): 104 to 586 s each on 16 vCPUs (AMD EPYC, Intel Xeon).", "HSE06 single point, 4 runs (160 atoms): 405 to 635 s each on 16 vCPUs (AMD EPYC)."]}